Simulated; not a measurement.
{"formula": "BaCuAs", "space_group": "P-6m2", "property": "second-order optical susceptibility", "method": {"name": "r²SCAN perturbation theory to third order, for the electrons at low frequency with the ions held, on the structure from r²SCAN+rVV10", "program": "The DFT code, with our own scripts for the figures over directions", "known_error": "The error of these figures isn't known, since our tests against measurement counted no such run."}, "notes": ["The response has local fields but no excitons, and keeps r²SCAN's own gap, which is about 0.3 eV on its k-mesh, though a mesh can miss the band edges.", "Copper's filled 3d levels lie too high in r²SCAN, which often makes the gap far too narrow, so the electrons' response may be several times too large.", "A direction in square brackets is a lattice vector's."], "caution": "Some of these results are doubtful; see the notes after them.", "structure": {"cell": {"a": 4.292, "c": 4.626}, "sites": [["Ba", "1a", 0, 0, 0], ["Cu", "1d", "1/3", "2/3", 0.5], ["As", "1f", "2/3", "1/3", 0.5]], "relaxed_in": "r²SCAN+rVV10", "starting_structure": "a calculated one from the Alexandria database"}, "values": {"powder_d_pm_per_V": null, "largest_d_with_pump_and_harmonic_polarised_alike_pm_per_V": null}, "ground_state": {"method": "r²SCAN+rVV10", "program": "dft", "energy_above_hull_meV_per_atom": 0, "magnetic_order": "none"}, "notes_on_the_results": {"notes": ["This run failed a check, so its figures are only in these notes, as calculated, and aren't given as values. In r²SCAN+rVV10 the gap is only 0.18 eV, under our limit of 0.3 eV, below which a response of third order may be far off.", "d = χ⁽²⁾/2 in pm/V, with x along a and z along c: d₂₂ = −33.9, and symmetry gives the rest.", "Kurtz and Perry's root mean square over orientations, as for a powder, is 23.4 pm/V. With the pump and its harmonic polarised alike, d reaches 33.9 pm/V, along [1 −1 0].", "The electrons' refractive index at low frequency is 3.681 for light polarised across c and 2.997 along it. Miller's ratio, the powder's d over the cube of the mean susceptibility of 11.0, is 0.017 pm/V. The run bounds its own numerical error at 0.02 pm/V in an entry of d.", "The remaining notes are on the crystal's structure and ground state.", "In r²SCAN+rVV10, a gap as narrow as this crystal's is often half the real one, or less."]}, "run_times": {"this_property": ["r²SCAN DFPT Raman tensors and χ⁽²⁾ with their ground state (3 atoms, 180 k-points, 3,840-point k-mesh for the density and further k-points of its own for the field's response): 7.2 min on 16 vCPUs (AMD EPYC)."]}}